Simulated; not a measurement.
{"formula": "ReOF4", "space_group": "C2/c", "property": "a calculation that gave no result", "of": {"calculation": "magnetocrystalline anisotropy", "settings": {"functional": "r2SCAN", "self-consistent": false}}, "method": {"name": "magnetocrystalline anisotropy, for the crystal as relaxed in r²SCAN+rVV10", "program": "dft"}, "notes": ["The remaining notes are on the crystal's structure and ground state.", "Without a U, the gap in r²SCAN+rVV10 of a compound with moments on an open d shell can be several times too narrow.", "With spin–orbit coupling a gap in r²SCAN+rVV10 is usually too narrow, so it needn't be nearer the real one than the gap without.", "The magnetic orders were compared without spin–orbit coupling, which is strong on Re, and can change which is lowest.", "r²SCAN+rVV10 can choose the wrong magnetic order, or give one to a crystal that really has none."], "caution": "The crystal's structure or ground state is in some doubt; see the notes after the results.", "structure": {"cell": {"a": 18.203, "b": 5.491, "c": 14.286, "beta": 113.59}, "sites": [["Re", "8f", 0.1102, 0.0867, 0.181], ["Re", "8f", 0.136, 0.4126, 0.8921], ["O", "8f", 0.1309, 0.1284, 0.6152], ["O", "8f", 0.1772, 0.375, 0.4782], ["F", "8f", 0.0015, 0.1453, 0.1084], ["F", "8f", 0.0373, 0.3544, 0.8973], ["F", "8f", 0.0794, 0.3862, 0.2739], ["F", "8f", 0.0794, 0.1123, 0.7715], ["F", "8f", 0.1306, 0.3662, 0.1231], ["F", "8f", 0.1724, 0.1302, 0.9676], ["F", "8f", 0.2096, 0.3591, 0.834], ["F", "8f", 0.2051, 0.1409, 0.2941]], "relaxed_in": "r²SCAN+rVV10", "starting_structure": "a measured one from the Crystallography Open Database"}, "ground_state": {"method": "r²SCAN+rVV10", "program": "dft", "energy_above_hull_meV_per_atom": 0, "magnetic_order": "antiferromagnetic", "kind_of_order_is_decided_in_this_method": false}, "notes_on_the_results": {"notes": ["The anisotropy is not settled, since second variation couldn't be solved, and self-consistent runs alone aren't made for an order of so low a symmetry. The finest k-mesh has 24 points, with a smearing of 0.05 eV.", "The remaining notes are on the crystal's structure and ground state.", "Its volume ends 8% smaller than in the measured structure from which it began. The calculation leaves out thermal and zero-point expansion.", "The magnetic order is undecided, since the lowest states are too close to rank with confidence.", "The ground state's band edges weren't searched for again with spin–orbit coupling, so its gap with that may be too wide."]}, "run_times": {"this_calculation": ["r²SCAN single point with force-theorem magnetic anisotropy, stopped by an error (48 atoms, 24 k-points, spin-polarised): 5.0 min on 16 vCPUs (AMD EPYC).", "r²SCAN single point (48 atoms, 24 k-points, spin-polarised): 75 s on 16 vCPUs (AMD EPYC).", "pymatgen, Ewald sums of magnetic dipoles: 1 s on 4 vCPUs (AMD EPYC).", "Together these used 99 vCPU-minutes."]}}